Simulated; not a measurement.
{"formula": "CuNbS3", "space_group": "Pnma", "property": "point defect", "of": {"defect": "Nb on Cu's site"}, "method": {"name": "HSE06 supercell at one k-point, with the atoms held where r²SCAN left them after a search in PBEsol, and corrected for its size", "program": "VASP 6.6.1, with our DFT code for the band gap and the permittivities, and pydefect 0.10.1 for the correction"}, "notes": ["Charges from +4 to 0 were calculated, in a supercell of 60 atoms whose images lie 9.5 Å apart. There, at one mean-value k-point, away from Γ, VASP relaxed 21 defect structures with PBEsol, and then, with r²SCAN, the best at each charge that the defect held. A relaxation stops, often at its first step in the second functional, once it is predicted to gain under 4 meV more in the first or 8 meV in the second, and that gain is counted. One that runs out of steps may have up to 50 meV left. The size correction (after Kumagai and Oba) uses a static permittivity of 9 to 55 by axis, from our DFT code's perturbation theory with r²SCAN. That functional gives this crystal a direct gap of only 0.54 eV, so the permittivity is a rough one, from a coarse k-mesh that avoids the points of high symmetry.", "VASP then ran HSE06 on four of the defect's structures and on the perfect cell, with the atoms held. Those are the states that were stable in r²SCAN or might become so, with any other spin that lay lowest in PBEsol but that neither of the two could hold, and the hybrid hasn't tested any other charge. The valence-band top is the perfect cell's highest level, moved by r²SCAN's step from its k-point to the true top, and the gap of 1.0 eV is HSE06's by our DFT code.", "Only the nearest neighbours are listed, so longer bonds may be left out.", "The remaining notes are on the crystal's structure and ground state.", "r²SCAN puts Cu's and Ag's filled d levels too high, so such a compound's gap is typically 0.6 to 1.1 eV too narrow, and can close."], "caution": "Some of these results are doubtful; see the notes after them.", "structure": {"cell": {"a": 9.542, "b": 3.512, "c": 11.926}, "sites": [["Cu", "4c", 0.2287, 0.25, 0.2132], ["Nb", "4c", 0.3944, 0.25, 0.8657], ["S", "4c", 0.277, 0.25, 0.3988], ["S", "4c", 0.4182, 0.25, 0.0986], ["S", "4c", 0.4157, 0.25, 0.6748]], "relaxed_in": "r²SCAN", "starting_structure": "a calculated one from the Open Quantum Materials Database"}, "values": {"host_band_gap_eV": 1.01, "stable_charges": [3, 1, 0], "further_charges_may_be_stable": true, "transition_levels": [{"charges": "+3/+1", "above_valence_band_eV": 0.5, "below_conduction_band_eV": 0.52}, {"charges": "+1/0", "above_valence_band_eV": 0.71, "below_conduction_band_eV": 0.31}]}, "ground_state": {"method": "r²SCAN", "program": "our DFT code", "energy_above_hull_meV_per_atom": 0, "magnetic_order": "none"}, "notes_on_the_results": {"notes": ["As the Fermi level rises through the gap, the defect's charge goes from +3 to +1, then 0. (+3/+1) lies 0.50 eV above the valence-band top and 0.52 eV below the conduction-band bottom. It takes more than one electron at once (negative U), and there the charge +2 lies 0.10 eV higher. (+1/0) lies 0.71 eV above the valence-band top and 0.31 eV below the conduction-band bottom. No negative state was found to be stable in the gap.", "Counting from the valence-band top, the study from r²SCAN's energies, in the same gap, has (+3/+1) at 0.61 eV; (+1/0) at 0.80 eV.", "At a charge of +3, with one unpaired electron and 83% of the atoms' spin on three Nb, it has 4 S at 2.26 to 2.36 Å, where Cu had 4 S at 2.27 Å. At a charge of +1, with one unpaired electron and 86% of the atoms' spin on three Nb, it has 4 S at 2.33 to 2.42 Å, where Cu had 4 S at 2.27 Å. At a charge of 0, it has 4 S at 2.33 to 2.46 Å and 2 Nb at 2.80 Å, where Cu had 4 S at 2.27 Å and 2 Nb at 2.79 Å.", "Where Nb has a partly filled d or f shell, its levels are less sure, since its structures and spins come from semilocal functionals, and a hybrid too can misplace such a shell. No run was made at a negative charge, since the search stops where PBEsol shows no level of the defect's own for more electrons, so such a state isn't ruled out."], "on_the_method": {"known_error": "This sort of defect wasn't checked systematically, but donors' levels deeper than 0.1 eV were 0.3 eV from measured ones on average, and anion vacancies' 0.5 eV."}}, "run_times": {"this_property": ["Our DFT code, r²SCAN single point (20 atoms, 24 k-points): 18 s on 4 vCPUs (Intel Xeon).", "Our DFT code, HSE06 single point with band energies (20 atoms, 48 k-points, bands at 3 k-points): 2.5 min on 32 vCPUs (Intel Xeon).", "Our DFT code, r²SCAN single point with band energies (20 atoms, 48 k-points, bands at 4 k-points): 21 s on 4 vCPUs (Intel Xeon).", "Our DFT code, r²SCAN DFPT permittivity and Born charges with their ground state (20 atoms, 24 k-points): 5.8 min on 16 vCPUs (Intel Xeon).", "Our DFT code, r²SCAN DFPT Γ-point phonons with their ground state (20 atoms, 24 k-points): 45 min on 16 vCPUs (Intel Xeon).", "pydefect, finite-size charge corrections, 25 runs: 2 to 4 s each on 4 vCPUs (AMD EPYC), summing to 57 s.", "Its runs, timed or not, include those on the perfect crystal, and the semilocal search for the defect's structures."]}}